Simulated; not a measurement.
{"formula": "NdBi2O4Br", "space_group": "P4/mmm", "property": "point defect", "of": {"defect": "Bi on Nd's site"}, "method": {"name": "DD-RSH-CAM supercell at one k-point, with the atoms held where r²SCAN left them after a search in PBEsol, and corrected for its size", "program": "VASP 6.6.1, with our DFT code for the band gap and the permittivities, and pydefect 0.10.1 for the correction"}, "notes": ["Charges from +2 to 0 were calculated, in a supercell of 64 atoms whose images lie 11.2 Å apart. There, at one mean-value k-point, away from Γ, VASP relaxed nine defect structures with PBEsol, and then, with r²SCAN, the best at each charge that the defect held. A relaxation stops, often at its first step in the second functional, once it is predicted to gain under 4 meV more in the first or 8 meV in the second, and that gain is counted. One that runs out of steps may have up to 50 meV left. The size correction (after Kumagai and Oba) uses a static permittivity of 15 to 35 by axis.", "VASP then ran DD-RSH-CAM on three of the defect's structures and on the perfect cell, with the atoms held. Those are the states that were stable in r²SCAN or might become so, and the hybrid hasn't tested any other charge. The valence-band top is the perfect cell's highest level, moved by r²SCAN's step from its k-point to the true top, and the gap of 2.7 eV is DD-RSH-CAM's by our DFT code. These values leave out spin–orbit coupling, which narrows the ground state's gap by 0.17 eV. The 4f electrons of Nd are held in the core, so any band edge, level or trapping that they would bring is left out. DD-RSH-CAM's share of exact exchange falls from 100% at short range to 18% at long range, which is the inverse of the crystal's electronic permittivity, and is half way between at 0.4 Å.", "Only the nearest neighbours are listed, so longer bonds may be left out.", "In our tests on nine oxides of Zn, Cd or main-group metals, DD-RSH-CAM's gap was always wider than the measured one, by 0.7 eV on average. So this gap may be too wide, and levels may lie nearer one edge or both than is given.", "The remaining notes are on the crystal's structure and ground state.", "Nd is calculated as trivalent, with its 4f electrons held in the core, so their moment and levels are left out. Its PAW file is pslibrary's, regenerated with an added f projector that was set by agreement with VASP.", "The gap in r²SCAN is typically 20 to 30% too narrow, by our tests.", "With spin–orbit coupling a gap in r²SCAN is usually too narrow, so it needn't be nearer the real one than the gap without.", "The ground state's values with spin–orbit coupling are our DFT code's without it, plus the changes that VASP finds in r²SCAN, since our DFT code can't add it with our PAW files that hold 4f electrons in the core."], "caution": "Some of these results are doubtful; see the notes after them.", "values": {"host_band_gap_eV": 2.67, "stable_charges": [2, 0], "further_charges_may_be_stable": true, "transition_levels": [{"charges": "+2/0", "above_valence_band_eV": 0.7, "below_conduction_band_eV": 1.97}]}, "structure": {"cell": {"a": 3.945, "c": 9.344}, "sites": [["Nd", "1a", 0, 0, 0], ["Bi", "2h", 0.5, 0.5, 0.272], ["O", "4i", 0, 0.5, 0.1571], ["Br", "1b", 0, 0, 0.5]], "relaxed_in": "r²SCAN", "starting_structure": "a measured one from the Crystallography Open Database"}, "ground_state": {"method": "r²SCAN", "program": "our DFT code", "energy_above_hull_meV_per_atom": 0, "magnetic_order_without_4f_moments": "none"}, "notes_on_the_results": {"notes": ["As the Fermi level rises through the gap, the defect's charge goes from +2 to 0. (+2/0) lies 0.70 eV above the valence-band top and 1.97 eV below the conduction-band bottom. It takes more than one electron at once, but there the charge +1 lies 0.03 eV higher, so near that a negative U isn't shown. No negative state was found to be stable in the gap.", "Counting from the valence-band top, the study from r²SCAN's energies, in HSE06's gap of 2.1 eV, has (+2/+1) at 0.59 eV; (+1/0) at 0.64 eV. That puts (+2/+1) 1.54 eV and (+1/0) 1.50 eV below HSE06's conduction-band bottom.", "At a charge of +2, it has 8 O at 2.31 Å, where Nd had 8 O at 2.46 Å. At a charge of 0, it has 8 O at 2.47 Å, where Nd had 8 O at 2.46 Å.", "No run was made at a negative charge, since the search stops where PBEsol shows no level of the defect's own for more electrons, so such a state isn't ruled out.", "The remaining notes are on the crystal's structure and ground state.", "The ground state's band edges weren't searched for again with spin–orbit coupling, so its gap with that may be too wide."], "on_the_method": {"known_error": "This sort of defect wasn't checked systematically, but donors' levels deeper than 0.1 eV were 0.4 eV from measured ones on average, and anion vacancies' 0.2 eV."}}, "run_times": {"this_property": ["Our DFT code, r²SCAN DFPT permittivity and Born charges with their ground state (8 atoms, 100 k-points, 400-point k-mesh for the field's response in a reduced basis, 1,176-point k-mesh for the sum of the electric susceptibility): 2.1 min on 4 vCPUs (AMD EPYC).", "Our DFT code, RPA@r²SCAN dielectric matrix at one q-point with its ground state (8 atoms, 4 k-points, 1,305 empty bands, 150 eV screening cutoff): 17 s on 16 vCPUs (Intel Xeon).", "Our DFT code, DD-RSH-CAM single point (8 atoms, 64 k-points): 28 s on 16 vCPUs (Intel Xeon).", "Our DFT code, DD-RSH-CAM's screened stand-in single point with band energies (8 atoms, 64 k-points, bands at 1 k-point): 30 s on 16 vCPUs (Intel Xeon).", "Our DFT code, r²SCAN single point, 2 runs (8 atoms): 5 s (64 k-points) and 6 s (256 k-points) on 4 vCPUs (Intel Xeon).", "Our DFT code, HSE06 single point with band energies (8 atoms, 64 k-points, bands at 1 k-point): 20 s on 16 vCPUs (Intel Xeon).", "Our DFT code, r²SCAN single point with band energies (8 atoms, 128 k-points, bands at 4 k-points): 5 s on 4 vCPUs (AMD EPYC).", "Our DFT code, r²SCAN DFPT Γ-point phonons, permittivity and Born charges with their ground state (8 atoms, 100 k-points, 400-point k-mesh for the field's response in a reduced basis, 1,176-point k-mesh for the sum of the electric susceptibility): 61 s on 16 vCPUs (AMD EPYC).", "pydefect, finite-size charge corrections, 9 runs: 2 to 3 s each on 4 vCPUs (Intel Xeon), summing to 20 s.", "Its runs, timed or not, include those on the perfect crystal, and the semilocal search for the defect's structures."]}}